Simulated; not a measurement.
{"formula": "C14H13AgBF4N5", "space_group": "P-1", "property": "spin–orbit splittings at the band edges", "method": {"name": "r²SCAN with spin–orbit coupling", "program": "dft", "known_error": "In our tests on 11 semiconductors with no atom heavier than tellurium, r²SCAN's split-off energies were typically 5% under the measured ones (in Carrier and Wei, arXiv:cond-mat/0403409), while its gaps are usually too narrow, and its spin splittings have had only one test against measurement (Sakano et al., arXiv:1205.3005)."}, "notes": ["The bands, and so the gap, were made self-consistent with spin–orbit coupling, with no atom moved.", "The crystal has an inversion, which with time reversal keeps every level twofold, so no band's spins are split.", "Coordinates of k are in the reciprocal axes of the conventional cell.", "The remaining notes are on the crystal's structure and ground state.", "r²SCAN+rVV10 puts Cu's and Ag's filled d levels too high, so such a compound's gap is typically 0.6 to 1.1 eV too narrow, and can close."], "values": {"r²SCAN_gap_without_the_coupling_eV": 2.15, "r²SCAN_gap_with_the_coupling_eV": 2.13, "valence_top_at": "zone-boundary point k = (0, 0.5, 0.5)", "conduction_bottom_at": "near k = (−0.1, 0.22, 0.24)", "valence_spin_splitting_meV": 0, "valence_spin_splitting_coefficient_α_eV_Å": 0, "conduction_spin_splitting_meV": 0, "conduction_spin_splitting_coefficient_α_eV_Å": 0}, "structure": {"cell": {"a": 7.238, "b": 9.537, "c": 11.893, "alpha": 74.94, "beta": 75.02, "gamma": 84.24}, "sites": [["Ag", "2i", 0.2096, 0.4817, 0.4755], ["B", "2i", 0.3135, 0.0918, 0.7938], ["C", "2i", 0.0585, 0.3456, 0.0913], ["C", "2i", 0.0947, 0.2878, 0.2094], ["C", "2i", 0.1192, 0.1388, 0.2549], ["C", "2i", 0.1066, 0.3801, 0.2809], ["C", "2i", 0.1455, 0.0886, 0.3701], ["C", "2i", 0.1507, 0.1869, 0.4366], ["C", "2i", 0.2042, 0.7673, 0.2112], ["C", "2i", 0.234, 0.8316, 0.0842], ["C", "2i", 0.3403, 0.7336, 0.5468], ["C", "2i", 0.3565, 0.5144, 0.6847], ["C", "2i", 0.3832, 0.8095, 0.6213], ["C", "2i", 0.4049, 0.5825, 0.7632], ["C", "2i", 0.4148, 0.7339, 0.7312], ["C", "2i", 0.4391, 0.4932, 0.8751], ["N", "2i", 0.0154, 0.4817, 0.057], ["N", "2i", 0.1351, 0.3314, 0.391], ["N", "2i", 0.1801, 0.716, 0.313], ["N", "2i", 0.3231, 0.5889, 0.5792], ["N", "2i", 0.488, 0.5511, 0.9491], ["H", "2i", 0.0676, 0.2716, 0.0335], ["H", "2i", 0.1135, 0.0642, 0.2014], ["H", "2i", 0.0933, 0.4967, 0.2475], ["H", "2i", 0.1022, 0.8875, 0.0654], ["H", "2i", 0.1625, -0.0265, 0.4077], ["H", "2i", 0.1709, 0.1535, 0.5271], ["H", "2i", 0.2757, 0.7475, 0.0342], ["H", "2i", 0.3194, 0.7867, 0.4585], ["H", "2i", 0.3419, 0.3976, 0.7077], ["H", "2i", 0.3483, 0.909, 0.0561], ["H", "2i", 0.3909, 0.9269, 0.5939], ["H", "2i", 0.4202, 0.3764, 0.895], ["H", "2i", 0.448, 0.7906, 0.7911], ["F", "2i", 0.1711, -0.0113, 0.8307], ["F", "2i", 0.2699, 0.1887, 0.8688], ["F", "2i", 0.3211, 0.1694, 0.6745], ["F", "2i", 0.491, 0.0214, 0.8007]], "relaxed_in": "r²SCAN+rVV10", "starting_structure": "a measured one from the Crystallography Open Database"}, "ground_state": {"method": "r²SCAN+rVV10", "program": "dft", "energy_above_hull_meV_per_atom": 271, "magnetic_order": "none"}, "notes_on_the_results": {"notes": ["Without the coupling, neither edge is a threefold level that lies clear of the other bands, so no split-off energy is given.", "The remaining notes are on the crystal's structure and ground state.", "Its volume ends 6% smaller than in the measured structure from which it began. The calculation leaves out thermal and zero-point expansion."]}, "run_times": {"this_property": ["r²SCAN single point, 2 runs (76 atoms): 10 s (18 k-points) and 27 s (60 k-points) on 16 vCPUs (AMD EPYC).", "r²SCAN single point with band energies, 2 runs (76 atoms, 18 k-points): 26 s (bands at 40 k-points) and 30 s (bands at 67 k-points) on 16 vCPUs (AMD EPYC).", "r²SCAN+SOC single point with band energies (76 atoms, 18 k-points, with a search for the band edges over many further k-points): 47 s on 16 vCPUs (AMD EPYC).", "Together these used 37 vCPU-minutes."]}}